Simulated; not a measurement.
{"formula": "ZrO2", "space_group": "P4_2/nmc", "property": "point defect", "of": {"defect": "interstitial H"}, "method": {"name": "HSE06 supercell at one k-point, with the atoms relaxed from where r²SCAN left them after a search in PBEsol, and corrected for its size, with r²SCAN's changes of energy in a larger supercell of 144 atoms", "program": "VASP 6.6.1, with our DFT code for the band gap and the permittivities, and pydefect 0.10.1 for the correction", "known_error": "Hydrogen's levels were 0.09 eV from measured ones on average in eight semiconductors, though in wide gaps it came out deep where a shallow state is also seen; those tests had no larger supercell and no relaxation in the hybrid."}, "notes": ["Charges from +1 to −1 were calculated, in a supercell of 60 atoms whose images lie 9.6 Å apart. There, at one mean-value k-point, away from Γ, VASP relaxed twelve defect structures with PBEsol, and then, with r²SCAN, the best at each charge that the defect held. A relaxation stops, often at its first step in the second functional, once it is predicted to gain under 4 meV more in the first or 8 meV in the second, and that gain is counted. One that runs out of steps may have up to 50 meV left. The size correction (after Kumagai and Oba) uses a static permittivity of 18 to 75 by axis.", "Only the nearest neighbours are listed, so longer bonds may be left out.", "The remaining notes are on the crystal's structure and ground state.", "The gap in r²SCAN is typically 20 to 30% too narrow, by our tests."], "caution": "Some of these results are doubtful; see the notes after them.", "structure": {"origin_choice": 2, "cell": {"a": 3.601, "c": 5.228}, "sites": [["Zr", "2a", 0.75, 0.25, 0.75], ["O", "4d", 0.25, 0.25, 0.0532]], "relaxed_in": "r²SCAN", "starting_structure": "a calculated one from the Materials Project"}, "values": {"host_band_gap_eV": 5.72, "stable_charges": [1, -1], "transition_levels": [{"charges": "+1/-1", "above_valence_band_eV": 4.07, "below_conduction_band_eV": 1.64}]}, "ground_state": {"method": "r²SCAN", "program": "our DFT code", "energy_above_hull_meV_per_atom": 27, "magnetic_order": "none"}, "notes_on_the_results": {"notes": ["VASP then relaxed the perfect cell and four of the defect's structures in HSE06, on the same lattice. The perfect cell's atoms hardly moved. The valence-band top is the perfect cell's highest level, moved by r²SCAN's step from its k-point to the true top. The gap of 5.72 eV is HSE06's by our DFT code on r²SCAN's structure, plus the 0.01 eV by which relaxing widened it at the cell's k-point.", "With r²SCAN, VASP also relaxed the states that are stable or nearly so in a larger supercell, of 144 atoms whose images lie 12.7 Å apart, and corrected them likewise. That changed their energies by 0.00 eV at +1, −0.01 eV at 0 and −0.02 eV at −1. HSE06 wasn't run in that cell, and its energies at those charges are given the same changes.", "As the Fermi level rises through the gap, the defect's charge goes from +1 to −1. (+1/−1) lies 4.07 eV above the valence-band top and 1.64 eV below the conduction-band bottom. It takes more than one electron at once (negative U), and there the charge 0 lies 1.39 eV higher.", "Counting from the valence-band top, the study from r²SCAN's energies, in HSE06's gap of 5.71 eV on r²SCAN's structure, has (+1/−1) at 4.00 eV.", "At a charge of +1, it has 1 O at 1.02 Å. At a charge of −1, it has 2 Zr at 2.05 to 2.10 Å and 7 O at 2.14 to 2.48 Å.", "The defect's own relaxation in HSE06 gained 0.01 eV at +1, 0.01 eV at 0 and 0.01 eV at −1.", "From H₂ gas at 1000 K and 1 bar, whatever else that would form, H⁺ costs −1.79 eV with the Fermi level at the valence-band top.", "HSE06 often makes so wide a gap too narrow, by a few tenths of an eV or, in the widest, by over 2 eV, so levels may lie further from one edge or both than is given, and one just inside the true gap may be missed.", "The remaining notes are on the crystal's structure and ground state.", "The crystal lies 27 meV per atom above another structure of this formula, a measured one (COD 2300296) in space group P2_1/c."]}, "run_times": {"this_property": ["Our DFT code, r²SCAN single point (6 atoms, 150 k-points): 6 s on 4 vCPUs (Intel Xeon).", "Our DFT code, HSE06 single point with band energies (6 atoms, 72 k-points, bands at 4 k-points): 11 s on 16 vCPUs (AMD EPYC).", "Our DFT code, r²SCAN single point with band energies (6 atoms, 256 k-points, bands at 4 k-points): 9 s on 4 vCPUs (Intel Xeon).", "Our DFT code, r²SCAN DFPT Γ-point phonons, permittivity and Born charges with their ground state (6 atoms, 150 k-points, further k-points of its own for the field's response): 19 s on 4 vCPUs (AMD EPYC).", "pydefect, finite-size charge corrections, 21 runs: 2 to 5 s each on 4 vCPUs, summing to 50 s.", "Its runs, timed or not, include those on the perfect crystal, and the semilocal search for the defect's structures."]}}